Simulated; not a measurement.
{"formula": "Ba3SnN", "space_group": "Pm-3m", "property": "orbital make-up of the electronic states", "method": {"name": "r²SCAN+rVV10, with Löwdin's projections of the states", "program": "our DFT code", "known_error": "In our tests on 61 crystals, our DFT code and VASP agreed within 0.05 eV on a centre and 1 point on a share nine times in ten, but another choice of orbitals often changes a share by 10 to 60% of itself, and typically moves a centre by 0.1 eV, or by 0.3 for an early metal's d and 0.7 for a metal's p."}, "notes": ["Our DFT code projects the states on free atoms' orbitals, made orthogonal by Löwdin's method, and our own script averages over energy, so counts and shares are approximate.", "A shell's centre is the mean energy of the middle 80% of its filled states, over all its element's atoms, and its marks are the means around their 10% and 90% points. Its count includes its share of the bonds, so a formally empty shell has one too.", "What a shell has below the lowest energy that is counted, as in the 2s bands of N, O and F, is left out, so its count can be short.", "Energies are from the Fermi level, and states are counted down to −12 eV, or −17 for Ba 5p and Sn 5s. A shell may have gaps between its marks, so its centre is a mean and needn't be a level. Weight in a distant band can pull a mark far out, and the centre too.", "Densities of states are of both spins, and are converged to about 5%, except beside narrow peaks and in dips. Those at the Fermi level are averaged over about 0.1 eV, so beside a steep edge they take in its tail.", "The rest of the states lies in shells that aren't named, such as most elements' outer s, or in no orbital, as between the atoms. Most metals' empty p shells aren't projected on, so their neighbours' counts and shares take in part of that weight.", "The empty d shell of Ba is projected on for the shares, and not for the counts.", "The d shell of Ba is wide enough to take in part of the neighbours' states, so its weight at the Fermi level can be too high.", "These states are calculated without spin–orbit coupling, which would split Ba 5p and Sn 5p."], "caution": "The crystal's structure or ground state is in some doubt; see the notes after the results.", "structure": {"cell": {"a": 5.499}, "sites": [["Ba", "3c", 0, 0.5, 0.5], ["Sn", "1a", 0, 0, 0], ["N", "1b", 0.5, 0.5, 0.5]], "relaxed_in": "r²SCAN+rVV10", "starting_structure": "a calculated one from the Alexandria database"}, "values": {"filled_shells": {"Ba 5p": {"electrons_per_atom": 6.0, "centre_eV": -13.11, "lower_mark_eV": -13.8, "upper_mark_eV": -12.2}, "Sn 5s": {"electrons_per_atom": 1.7, "centre_eV": -6.01, "lower_mark_eV": -6.3, "upper_mark_eV": -5.8}, "Sn 5p": {"electrons_per_atom": 3.9, "centre_eV": -0.52, "lower_mark_eV": -1.2, "upper_mark_eV": -0.1}, "N 2p": {"electrons_per_atom": 4.7, "centre_eV": -1.07, "lower_mark_eV": -1.9, "upper_mark_eV": -0.3}}, "states_at_the_fermi_level_per_eV_per_atom": 1.14, "mean_states_per_eV_per_atom_in_ranges_from_the_fermi_level": {"−1.5 to 0 eV": 1.21, "−0.3 to 0 eV": 1.42, "0 to 0.3 eV": 0.61, "0 to 1.5 eV": 0.19}, "shares_at_the_fermi_level_percent": {"Sn 5p": 42, "Ba 5d": 27, "N 2p": 24, "the rest": 7}, "states_at_the_fermi_level_per_eV_per_atom_of_its_element": {"Ba 5d": 0.52, "Sn 5s": 0.011, "Sn 5p": 2.41, "N 2p": 1.35}}, "ground_state": {"method": "r²SCAN+rVV10", "program": "our DFT code", "energy_above_hull_meV_per_atom": 68, "magnetic_order": "ferromagnetic", "kind_of_order_is_decided_in_this_method": false}, "notes_on_the_results": {"notes": ["Within 1.5 eV of the Fermi level the density of states, per eV and atom and averaged over about 0.1 eV, is highest (1.73) at −0.45 eV. It stays above half of that from −0.93 to +0.08 eV. Within 1.5 eV of the Fermi level it is lowest (0.010) at +0.70 eV.", "The remaining notes are on the crystal's structure and ground state.", "Another structure of this formula, one from Alexandria in space group P6_3/mmc, lies 54 meV per atom below the crystal.", "The magnetic order is undecided, since the lowest states are too close to rank with confidence. DFT often gives a metal weak moments that the real one lacks, so this one's may not be real."]}, "run_times": {"this_property": ["Our DFT code, r²SCAN+rVV10 single point with density of states, 2 runs (5 atoms, 7×7×7 k-mesh, 12×12×12 k-mesh for the density of states, spin-polarised): 20 s each on 16 vCPUs (Intel Xeon).", "Of these, the runs added for the analysis of the shells (methods run: r²SCAN+rVV10) used 5.3 vCPU-minutes.", "Of these, the runs added for the analysis of the Fermi level (methods run: r²SCAN+rVV10) used 5.3 vCPU-minutes.", "A calculation may also rest on runs that weren't added for it."]}}